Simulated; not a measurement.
{"step": "SiH2Cl2* → SiH2Cl* + Cl*", "covered_by": "Ni*, 18 in the cell, or 15.6 a nm²", "face": "NiSi₂(111)", "about": "Part of a network of reactions for the thermal atomic layer deposition of NiSi2 on itself. The slab was cut from the crystal at rev-vdW-DF2's lattice (a = 5.437 Å), and is 10.9 Å thick, with its lowest 50% of atoms held and Si outermost. In rev-vdW-DF2 it had the lowest surface energy of 18 endings of 9 low-index faces that aren't polar, each in its smallest cell, at chemical potentials midway between those of the film's equilibria with its two neighbouring solids. In rev-vdW-DF2's tests of this slab with Cl, CO and an adatom, a finer k-mesh than the energies' moved an energy of adsorption by up to 0.02 eV (2.5%), a wider cell (where the site was the same) by 0.009 eV (1.1%), and more held layers by 0.01 eV (1.2%), where the percentages are of those energies' mean size.", "method": "Plane-wave PAW DFT in our DFT code. rev-vdW-DF2 made the structures and vibrations, from starts that learned potentials proposed, and r²SCAN+rVV10, optB88-vdW and RPBE are single points on those structures. optB88-vdW is close kin to rev-vdW-DF2, so their agreement shows little. RPBE has no dispersion, so it binds large fragments too weakly, to the slab and to each other. A star marks what is adsorbed. Energies are electronic, with no zero-point energy unless they say so. PET-MAD ran with D3 dispersion. The slab is Ni36Si72, with its lowest 54 atoms held, in a cell of 1.15 nm² by 30 Å, with a dipole correction. Its k-mesh is 2×2 shifted for structures and 3×3 shifted for energies, which are extrapolated from a Gaussian smearing of 0.2 eV. Each energy had a search for lower electronic states. rev-vdW-DF2's also tested for a magnet, and the other methods have spin only where it found one. But r²SCAN+rVV10, which favours magnets, was tried with spin on this layer in any case. In a bond or a structure the slab's atoms are marked (s) and the layer's (l), and z is from the slab's highest atom under the layer alone. Atoms count as bonded within 1.22 times the sum of their covalent radii plus 0.1 Å, and hollows of different stacking aren't told apart. Wavenumbers are with the slab held still, so by the reduced mass the stretch of a bond to one of its atoms is too low, by up to about half where that atom is much the lighter. The layer is held still too, so the stretch of a heavy atom's bond to one of its light atoms can be several times too low. The layer serves as the surface. Its atoms stay near their places in the lowest arrangement found in which all touch the slab, and none of the slab's moves by over about 1.8 Å. Each energy is taken against that layer alone. Whatever the equation names is added to the whole layer. Whether such a layer would form, or last at a process's temperature, isn't tested here. Each reactant and product is at its lowest found, in a cell of its own with the whole layer.", "the_layer_alone_in_rev-vdW-DF2": {"copies_by_their_bonds": {"Ni to 3 Ni and 4 Si": 9, "Ni to 1 Ni and 3 Si": 9}, "contacts_of_bonding_length_between_copies": {"Ni–Ni": 27}, "it_rebuilds_the_face": "It moves atoms of the slab by up to about 1.4 Å."}, "search": "The learned potential PET-MAD began 18 scans and 40 guesses with the bonds half made, and refined the lowest. DFT tried 2 of its lowest paths, and a lower one may exist. Moves between sites are taken to be faster than the step.", "known_errors": ["Against 15 barriers of small molecules on Ru, Rh, Ir and NiAl, derived from measurements (three are those of functionals that match molecular beams, one of them RPBE), the mean absolute error was 0.41 eV (46% of the mean size) in rev-vdW-DF2, 0.50 (55%) in r²SCAN+rVV10, 0.35 (39%) in optB88-vdW and 0.16 (18%) in RPBE. On average rev-vdW-DF2 put the 7 from the gas 0.56 eV (77%) too low, the 5 splittings on the surface 0.29 eV (31%) too low and the 3 recombinations 0.28 eV (22%) too high. In rev-vdW-DF2, 29 differences between them of over 0.2 eV (0.87 on average) were 58% off, and 86% had the right sign. So rev-vdW-DF2 missed our pass mark (0.2 eV and 25%, with differences under 50% off and 85% right in sign). RPBE met it. Trends between faces are barely tested. No measured case had a halogen, a precursor or a large ligand, or was on Mo or a silicide.", "That check is of clean faces. Among spectators only two values were checked, water's binding among O on Ru and CO's barrier to burning among O on Rh (with 0.44 of a layer, against the measured 0.5), and the mean absolute error was 0.18 eV (20% of the mean size) in rev-vdW-DF2, 0.33 (37%) in r²SCAN+rVV10, 0.18 (21%) in optB88-vdW and 0.27 (30%) in RPBE. These are too few for a pass.", "A lower arrangement may exist. A fragment that is no step's reactant has seldom had such a start.", "Of 161 random states and tops on covered faces, a search twice as long from another seed found one lower by over 0.1 eV for 29 (18%), by 1.12 eV at most, and only a higher one for 25. It found one for 1 of the 2 that had none.", "In 14 random cases with no spin in the narrower cells, VASP's r²SCAN+rVV10 gave the saddles' heights over their two ends within 0.008 eV of this program's on average (1.0% of their mean size), and 0.04 eV at worst."], "outcome": "The top is a saddle that was converged on DFT's forces, with a negative curvature along its mode. DFT relaxations from its two sides gave the structures before and after it. Those could stop at 0.05 eV/Å, so either may be a shelf and no true minimum.", "top_above_the_reactants_eV": {"covered": {"rev-vdW-DF2": 0.22, "r²SCAN+rVV10": 0.18, "optB88-vdW": 0.3, "RPBE": 0.41, "range": "0.23 eV, 83% of their mean size (0.12 eV without RPBE)"}, "clean": {"rev-vdW-DF2": 0.58, "r²SCAN+rVV10": 0.68, "optB88-vdW": 0.6, "RPBE": 0.85}}, "top_above_the_free_molecule_eV": {"covered": {"rev-vdW-DF2": -1.61, "r²SCAN+rVV10": -2.03, "optB88-vdW": -1.35, "RPBE": -0.44, "range": "1.59 eV, 117% of their mean size (0.68 eV without RPBE)", "signs": "agree"}, "clean": {"rev-vdW-DF2": 0.22, "r²SCAN+rVV10": 0.31, "optB88-vdW": 0.15, "RPBE": 1.04}}, "top_above_the_products_eV": {"covered": {"rev-vdW-DF2": 0.36, "r²SCAN+rVV10": 0.45, "optB88-vdW": 0.33, "RPBE": 0.46, "range": "0.13 eV, 32% of their mean size (0.12 eV without RPBE)"}, "clean": {"rev-vdW-DF2": 1.45, "r²SCAN+rVV10": 1.69, "optB88-vdW": 1.45, "RPBE": 1.58}}, "reaction_energy_eV": {"covered": {"rev-vdW-DF2": -0.14, "r²SCAN+rVV10": -0.27, "optB88-vdW": -0.03, "RPBE": -0.05, "range": "0.24 eV, 196% of their mean size (0.24 eV without RPBE)", "signs": "too near zero to tell"}, "clean": {"rev-vdW-DF2": -0.87, "r²SCAN+rVV10": -1.01, "optB88-vdW": -0.86, "RPBE": -0.74}}, "rise_of_the_top_from_the_clean_face_eV": {"rev-vdW-DF2": -1.83, "r²SCAN+rVV10": -2.33, "optB88-vdW": -1.5, "RPBE": -1.48, "range": "0.85 eV, 48% of their mean size (0.83 eV without RPBE)", "signs": "agree"}, "rates": {"about": "By transition-state theory, at kT/h over the highest in free energy of the top and the two sides, with no tunnelling, diffusion or count of equivalent paths. Where two fragments meet, a constant is per site, and is to be multiplied by both coverages. The adsorbate's atoms vibrate harmonically on a rigid slab, with imaginary modes and those under 50 cm⁻¹ raised to that, which understates the entropy of what is loosely bound. They leave out the layer's own vibrations and the entropy of its arrangements.", "°C": [200, 300, 400], "forward": {"rev-vdW-DF2_zero_point_change_to_the_top_eV": -0.02, "rev-vdW-DF2_prefactor_over_the_top_at_300_°C_per_s": "2.5e+12", "log10_rate_constant_per_s": {"rev-vdW-DF2": [10.2, 10.6, 10.9], "r²SCAN+rVV10": [10.7, 11.0, 11.2], "optB88-vdW": [9.3, 9.9, 10.3], "RPBE": [8.3, 9.0, 9.5], "range": [2.4, 2.0, 1.7], "range_without_RPBE": [1.4, 1.1, 0.9]}}, "backward": {"rev-vdW-DF2_zero_point_change_to_the_top_eV": -0.02, "rev-vdW-DF2_prefactor_over_the_top_at_300_°C_per_s": "3.4e+12", "log10_rate_constant_per_s": {"rev-vdW-DF2": [8.8, 9.5, 9.9], "r²SCAN+rVV10": [7.9, 8.8, 9.3], "optB88-vdW": [9.1, 9.8, 10.2], "RPBE": [7.8, 8.6, 9.2], "range": [1.3, 1.2, 1.0], "range_without_RPBE": [1.2, 1.0, 0.9]}}, "from_the_gas": {"about": "Of an ideal gas that is trapped at every collision, and then either leaves or takes this step, on 15 sites a nm².", "collisions_per_site_and_s_at_10_Pa": [8000.0, 7300.0, 6700.0], "log10_chance_per_collision": {"rev-vdW-DF2": [0.0, 0.0, 0.0], "r²SCAN+rVV10": [0.0, 0.0, 0.0], "optB88-vdW": [0.0, 0.0, 0.0], "RPBE": [-0.3, -0.8, -1.2], "range": [0.3, 0.8, 1.2], "range_without_RPBE": [0.0, 0.0, 0.0]}}}, "in_rev-vdW-DF2": {"apart": {"SiH2Cl2*": "Si to 2 Ni and 1 Si; H to 1 Ni (×2); Cl to 1 Ni", "Cl*": "Cl to 2 Ni", "SiH2Cl*": "Si to 4 Ni and 1 Si; H to 1 Ni (×2); Cl to 1 Ni"}, "along_the_path": {"before": {"eV_against_the_top_on_the_structures_mesh": -0.04, "parting_Si2–Cl5_Å": 2.29, "bonded": "Cl to 1 Ni (×2); Si to 3 Ni and 1 Si; H to 1 Ni (×2)"}, "top": {"eV_against_the_top_on_the_structures_mesh": 0.0, "parting_Si2–Cl5_Å": 2.65, "bonded": "Cl to 1 Ni (×2); Si to 3 Ni and 1 Si; H to 1 Ni (×2)"}, "after": {"eV_against_the_top_on_the_structures_mesh": -0.32, "parting_Si2–Cl5_Å": 4.12, "bonded": "Cl to 1 Ni (×2); Si to 4 Ni and 1 Si; H to 1 Ni (×2)"}}, "at_the_top": {"bonds_to_the_slab_Å": {"Cl1–Ni(l)": [2.39], "Si2–Ni(l)": [2.24, 2.24, 2.5], "Si2–Si(s)": [2.75], "H3–Ni(l)": [1.59], "H4–Ni(l)": [1.59], "Cl5–Ni(l)": [2.25]}, "own_bonds_Å": {"Cl1–Si2": 2.2, "Si2–H3": 1.69, "Si2–H4": 1.69, "Si2–Cl5": 2.65}, "bader_charge_e": -0.35, "bader_charges_e": {"Cl1": -0.67, "Si2": 1.7, "H3": -0.41, "H4": -0.41, "Cl5": -0.56}, "work_function_eV": {"the_layer_alone": 4.96, "with_it": 5.21}, "wavenumbers_cm-1": "117i 80 99 101 137 206 231 282 379 567 569 960 1013 1538 1544", "structure_Å": "Cl1 0.00 0.00 2.81; Si2 1.68 0.96 1.74; H3 1.11 2.50 2.13; H4 2.72 -0.31 2.13; Cl5 3.83 2.18 2.67; Ni(l) -0.91 -0.53 0.66; Si(s) 2.95 1.69 -0.58; Ni(l) 0.97 0.55 -0.62; Ni(l) 2.88 -0.52 0.56; Ni(l) 1.00 2.74 0.56; Ni(l) 4.71 2.71 0.67"}}, "notes": ["SiH2Cl2* is bound differently on the clean face (no bond to the slab), so the two faces' values are of unlike states."], "doubts": ["Some of these results are doubtful; see the notes after them."], "notes_on_the_results": {"doubts": ["In rev-vdW-DF2 1 of 4 starts of SiH2Cl2* didn't stay as they were. The lowest of those became SiHCl2* + H*, 0.26 eV above the given state, which may be short-lived.", "On PET-MAD 25 of 112 starts of SiH2Cl2* broke up, so it may split as it lands. Its state is only the lowest that stayed whole."]}, "run_times": ["a search for a fragment's layers with the learned potential PET-MAD (135 atoms): 3,081 s on 16 vCPUs (AMD EPYC).", "anneals by molecular dynamics, and relaxations with a learned potential, and not DFT (126 atoms): 50 s on one shared H100.", "relaxations with a learned potential, and not DFT (126 atoms): 1 s on one shared H100.", "rev-vdW-DF2 relaxation of a slab in our DFT code, 3 runs (126 atoms): 64 to 209 s each on 16 vCPUs (AMD EPYC).", "rev-vdW-DF2 single point on a slab in our DFT code, with a search for lower electronic states, 4 runs (126 to 131 atoms): 41 to 895 s each on 16 vCPUs (AMD EPYC, Intel Xeon).", "a search for a fragment's poses with the learned potential PET-MAD (131 atoms): 1,690 s on 16 vCPUs (Intel Xeon).", "a search for a step's saddles with the learned potential PET-MAD (131 atoms): 1,380 s on 16 vCPUs (AMD EPYC).", "rev-vdW-DF2 search for a saddle and its ends in our DFT code, with the learned potential PET-MAD choosing the steps (131 atoms): 553 s on 16 vCPUs (AMD EPYC).", "r²SCAN+rVV10 single point on a slab in our DFT code, with a search for lower electronic states, 2 runs (126 to 131 atoms): 435 to 452 s each on 16 vCPUs (AMD EPYC, Intel Xeon).", "optB88-vdW single point on a slab in our DFT code, with a search for lower electronic states, 2 runs (126 to 131 atoms): 84 to 110 s each on 16 vCPUs (AMD EPYC, Intel Xeon).", "RPBE single point on a slab in our DFT code, with a search for lower electronic states, 2 runs (126 to 131 atoms): 60 to 214 s each on 16 vCPUs (AMD EPYC, Intel Xeon).", "r²SCAN+rVV10 single point on a slab in our DFT code, with a search for lower electronic states, 2 runs (126 to 131 atoms): 729 to 833 s each on 32 vCPUs (AMD EPYC, Intel Xeon).", "rev-vdW-DF2 force constants of an adsorbate by finite differences in our DFT code (131 atoms): 1,456 s on 16 vCPUs (Intel Xeon)."]}